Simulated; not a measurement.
{"material": "La₂Ni₃ on Si(001)", "family": "metallic compounds on silicon and germanium", "design": {"semiconductor": "Si", "face": "(001)", "contact": "La2Ni3"}, "name": "La₂Ni₃ on Si(001)", "semiconductor": "Si", "semiconductor_face": "(001)", "contact": "La2Ni3", "contact_structure": "relaxed from COD 1540869", "contact_space_group": "Cmce", "spin": "none, so any magnetic order is left out", "terminating_element": null, "segregated_element": null, "method": "Periodic cells of alternating semiconductor and contact, each with two interfaces and its own orientation of the contact, which takes the strain. The learned potential PET-MAD chose each cell's endings and arrangement. Our DFT code then relaxed all but the semiconductor's middle in r²SCAN (PAW, 480 eV). A barrier joins r²SCAN's Fermi level to the bulk's HSE06 band edges through the electrostatic potential in that middle, with spin–orbit coupling in the valence edge. It and the interface energy are means of the cell's two interfaces. The interface energy is against the bulk semiconductor and the strained contact, whose strain energy is the learned potential's, at the chemical potentials given, and against the pure element for any added atoms. A relaxation has settled once its forces are under 0.12 eV/Å and the next step promises under 0.03 eV, or once they are under 0.35 eV/Å and two steps have gained under 0.03 eV.", "check_against_measurements": {"summary": "This method failed its comparison with measurements on such contacts. Against published barriers of 12 compound contacts on Si and Ge, half of them sputtered nitrides and most with one reading, it was 0.30 eV off (root mean square). The difference between two contacts was 0.36 eV off, which is worse than the 0.26 eV of predicting none, and had the right sign in only 7 of 18 pairs that differ by 0.2 eV or more. Three of the nitrides, including the worst miss, had an amorphous layer at the interface, which the calculation lacks, but it fails without them too. SiGe and interface energies are unchecked. So these values are this method's, and aren't known to be a real contact's.", "properties": {}}, "notes": ["every interface is clean and at 0 K; the search lets the outer 3 to 4 Å of each crystal mix, which for a reactive metal can take up most or all of the contact, as that may be only 11 Å thick", "the search is short and can miss the lowest arrangement, and the barriers have no image lowering or band bending", "the k-mesh is shifted to leave out the zone's centre, so states at a band's very edge aren't sampled; a negative barrier means that the Fermi level lies in the band, and its size is rough", "VASP supplied the band edges' small steps from the k-mesh to the true extrema, and the spin–orbit shift"], "caution": "Some of these results are doubtful; see the notes after them.", "electron_barrier_eV": 0.35, "hole_barrier_eV": 0.77, "hse06_band_gap_eV": 1.12, "interface_energy_J_per_m2": -0.99, "values_are": "means over the cells", "cells_without_a_result": 0, "barrier_standard_error_eV": 0.07, "barrier_standard_error_is": "from the 0.14 eV by which such a contact's cells usually scatter", "chemical_potentials_against_the_elements_eV": {"Si": 0.0, "La": -0.34, "Ni": -0.23}, "cells": [{"contact_face": "(001)", "contact_strains_percent": [5.0, -5.7], "area_angstrom2": 118.4, "formula": "La41Ni63Si146", "electron_barrier_eV": 0.41, "hole_barrier_eV": 0.7, "interface_energy_J_per_m2": -1.32, "rough_electron_barriers_at_the_semiconductors_upper_and_lower_faces_from_the_field_in_its_middle_eV": [0.26, 0.57], "k_mesh": [4, 2, 1], "largest_force_eV_per_angstrom": 0.099, "relaxation_settled": true, "thickest_mixed_layer_angstrom": 3.9, "contact_atoms": 104, "contact_atoms_over_3.6_angstrom_from_the_semiconductors": 43, "structure_from_the_learned_potential": {"lattice_angstrom": [[3.846, 7.693, 0.0], [-11.539, 7.693, 0.0], [-3.986, 4.872, 40.287]], "species": ["La", "La", "La", "La", "La", "Ni", "Ni", "Si", "Ni", "Ni", "Si", "Si", "Si", "Ni", "Ni", "Si", "Ni", "Ni", "Si", "La", "Ni", "Ni", "Si", "La", "Si", "Ni", "Si", "La", "Si", "La", "La", "Ni", "Si", "Ni", "Si", "Si", "Si", "Si", "Si", "Si", "Si", "Si", "Si", "Si", "Si", "Si", "Si", "Si", "Si", "Si", "Si", "Si", "Si", "Si", "Si", "Si", "Si", "Si", "Si", "Si", "Si", "Si", "Si", "Si", "Si", "Si", "Si", "Si", "Si", "Si", "Si", "Si", "Si", "Si", "Si", "Si", "Si", "Si", "Si", "Si", "Si", "Si", "Si", "Si", "Si", "Si", "Si", "Si", "Si", "Si", "Si", "Si", "Si", "Si", "Si", "Si", "Si", "Si", "Si", "Si", "Si", "Si", "Si", "Si", "Si", "Si", "Si", "Si", "Si", "Si", "Si", "Si", "Si", "Si", "Si", "Si", "Si", "Si", "Si", "Si", "Si", "Si", "Si", "Si", "Si", "Si", "Si", "Si", "Si", "Si", "Si", "Si", "Si", "Si", "Si", "Si", "Si", "Si", "Si", "Si", "Si", "Si", "Si", "Si", "Si", "Si", "Si", "Si", "Si", "Si", "Si", "Si", "Si", "Si", "Si", "Si", "Si", "Si", "Si", "Si", "Ni", "La", "Ni", "La", "La", "Ni", "La", "La", "Ni", "Si", "Si", "Si", "Ni", "Ni", "Si", "Si", "Si", "La", "Si", "Si", "Ni", "Ni", "Ni", "Si", "Ni", "Ni", "Ni", "Ni", "Ni", "Ni", "La", "La", "La", "La", "La", "Ni", "Ni", "Ni", "Ni", "Ni", "La", "La", "La", "La", "La", "Ni", "Ni", "Ni", "Ni", "Ni", "Ni", "Ni", "Ni", "Ni", "Ni", "La", "La", "La", "La", "La", "Ni", "Ni", "Ni", "Ni", "Ni", "La", "La", "La", "La", "La", "Ni", "Ni", "Ni", "Ni", "Ni", "Ni", "Ni", "Ni", "Ni", "Ni", "La", "La", "La", "La", "La", "Ni", "Ni", "Ni", "Ni", "Ni"], "cartesian_positions_angstrom": [[-5.129, 5.78, -15.456], [0.257, 4.488, -15.32], [-0.62, 8.57, -15.043], [-6.973, 14.933, -14.892], [-6.513, 10.842, -14.77], [-3.877, 12.074, -14.464], [-8.417, 8.76, -14.209], [-3.395, 9.872, -14.106], [1.83, 7.491, -14.234], [-3.433, 7.573, -14.186], [-7.712, 6.647, -14.044], [-1.39, 2.024, -14.161], [-1.968, 5.835, -13.925], [-2.844, 3.739, -13.824], [-1.522, 11.107, -13.723], [-10.152, 9.993, -13.299], [-5.639, 13.219, -13.081], [-0.017, 6.384, -12.744], [-4.044, 5.359, -12.635], [2.406, 5.173, -12.345], [-7.906, 10.006, -12.261], [-0.448, 0.923, -12.369], [-3.995, 2.746, -12.136], [-5.537, 8.249, -12.114], [1.204, 8.242, -12.109], [-8.319, 7.518, -11.965], [-6.465, 11.586, -11.709], [-2.09, 8.056, -11.692], [-6.678, 14.744, -11.69], [-3.203, 12.058, -11.683], [-1.244, 3.771, -11.33], [-9.949, 9.351, -11.127], [0.2, 6.573, -10.365], [0.063, 9.154, -10.326], [-3.875, 5.975, -10.328], [-7.846, 9.118, -10.164], [-7.374, 13.228, -10.022], [-0.253, 1.11, -10.096], [-3.9, 9.596, -10.015], [-7.765, 6.688, -9.951], [-1.839, 5.896, -8.998], [2.014, 5.814, -8.957], [-1.751, 9.624, -8.94], [-5.753, 5.871, -8.91], [-2.121, 1.835, -8.874], [-5.873, 9.581, -8.815], [-9.769, 9.553, -8.83], [-5.621, 13.504, -8.606], [-1.887, 3.874, -7.625], [-5.75, 3.865, -7.58], [1.872, 3.864, -7.575], [-1.93, 7.741, -7.504], [1.929, 7.672, -7.458], [-5.756, 7.705, -7.422], [-5.743, 11.497, -7.433], [-9.66, 7.743, -7.348], [-7.73, 11.546, -6.155], [-7.734, 15.387, -6.059], [-3.823, 7.694, -6.106], [-3.794, 11.519, -6.13], [-7.689, 7.694, -6.084], [-0.014, 3.858, -6.159], [-0.016, 7.673, -6.123], [-3.823, 3.872, -6.194], [-7.693, 13.462, -4.76], [0.0, 1.923, -4.76], [-3.846, 9.616, -4.76], [-7.693, 5.77, -4.76], [-7.693, 9.616, -4.76], [0.0, 5.77, -4.76], [0.0, 9.616, -4.76], [-3.846, 5.77, -4.76], [-5.77, 9.616, -3.4], [-5.77, 13.462, -3.4], [-1.923, 5.77, -3.4], [-1.923, 9.616, -3.4], [-5.77, 5.77, -3.4], [-9.616, 9.616, -3.4], [1.923, 5.77, -3.4], [-1.923, 1.923, -3.4], [-5.77, 11.539, -2.04], [-9.616, 7.693, -2.04], [-1.923, 7.693, -2.04], [-1.923, 11.539, -2.04], [-5.77, 7.693, -2.04], [-9.616, 11.539, -2.04], [1.923, 7.693, -2.04], [-1.923, 3.846, -2.04], [-3.846, 7.693, -0.68], [-3.846, 11.539, -0.68], [0.0, 3.846, -0.68], [0.0, 7.693, -0.68], [-3.846, 3.846, -0.68], [-7.693, 7.693, -0.68], [-7.693, 11.539, -0.68], [3.846, 7.693, -0.68], [-3.846, 9.616, 0.68], [-7.693, 5.77, 0.68], [0.0, 5.77, 0.68], [0.0, 9.616, 0.68], [-3.846, 5.77, 0.68], [-7.693, 9.616, 0.68], [-7.693, 13.462, 0.68], [0.0, 1.923, 0.68], [-1.923, 5.77, 2.04], [-1.923, 9.616, 2.04], [-9.616, 9.616, 2.04], [1.923, 5.77, 2.04], [-1.923, 1.923, 2.04], [-5.77, 5.77, 2.04], [-5.77, 9.616, 2.04], [-5.77, 13.462, 2.04], [-1.923, 7.693, 3.4], [-1.923, 11.539, 3.4], [-9.616, 11.539, 3.4], [1.923, 7.693, 3.4], [-1.923, 3.846, 3.4], [-5.77, 7.693, 3.4], [-5.77, 11.539, 3.4], [-9.616, 7.693, 3.4], [0.0, 3.846, 4.76], [0.0, 7.693, 4.76], [-7.693, 7.693, 4.76], [-7.693, 11.539, 4.76], [3.846, 7.693, 4.76], [-3.846, 3.846, 4.76], [-3.846, 7.693, 4.76], [-3.846, 11.539, 4.76], [0.063, 5.759, 6.127], [-0.028, 9.622, 6.156], [-7.594, 9.601, 6.108], [-7.753, 13.461, 6.103], [-0.032, 1.924, 6.119], [-3.87, 5.781, 6.119], [-3.828, 9.603, 6.143], [-7.743, 5.79, 6.125], [-9.561, 9.596, 7.328], [-5.868, 13.437, 7.441], [-1.887, 5.684, 7.393], [-5.819, 5.963, 7.473], [-1.966, 1.92, 7.532], [-1.946, 9.653, 7.565], [-5.696, 9.565, 7.562], [1.953, 5.782, 7.59], [-9.711, 7.723, 8.702], [-1.831, 7.537, 8.778], [-5.798, 11.53, 8.818], [-5.825, 4.089, 8.811], [-9.488, 11.401, 8.792], [-1.938, 3.857, 8.902], [1.898, 7.744, 8.969], [-5.752, 7.748, 9.149], [0.134, 3.174, 10.034], [0.168, 0.722, 10.198], [-8.02, 7.338, 10.216], [-3.655, 6.89, 10.139], [-3.982, 12.09, 10.181], [-7.61, 11.032, 10.2], [-3.894, 4.402, 10.222], [-0.07, 7.383, 10.332], [-9.171, 9.602, 11.112], [-2.09, 9.718, 10.894], [-6.712, 8.897, 11.158], [2.365, 5.763, 11.434], [-2.25, 1.79, 11.811], [-8.531, 5.792, 11.799], [-1.415, 5.078, 12.05], [-5.736, 6.183, 12.131], [-10.96, 8.328, 12.428], [0.672, 2.917, 12.386], [-4.768, 9.198, 12.48], [-8.554, 8.002, 12.618], [-4.245, 3.844, 12.433], [-0.651, 7.728, 12.591], [-3.88, 11.497, 12.626], [-3.009, 7.489, 12.639], [-6.545, 13.901, 13.029], [-7.105, 10.938, 13.114], [-0.906, 9.661, 13.829], [3.114, 7.682, 14.163], [1.19, 6.453, 14.053], [-3.702, 5.769, 14.151], [-4.876, 12.854, 14.261], [1.494, 4.31, 14.205], [-9.436, 9.777, 13.941], [-9.578, 7.525, 14.672], [-4.325, 8.035, 14.431], [-4.787, 10.432, 14.454], [0.982, 8.706, 14.488], [-3.207, 3.487, 14.557], [-6.104, 4.258, 15.312], [-1.494, 6.924, 15.389], [-0.792, 2.774, 15.288], [-6.756, 8.21, 15.348], [-7.652, 12.948, 15.832], [-5.76, 11.194, 16.465], [-11.182, 7.944, 16.328], [0.626, 4.956, 16.315], [-0.7, 9.654, 16.185], [-4.716, 6.569, 16.38], [-3.854, 9.301, 17.04], [-8.562, 6.11, 17.262], [-9.324, 10.098, 16.818], [1.455, 7.711, 17.055], [-3.162, 4.376, 17.16], [-6.136, 7.599, 18.158], [-6.889, 12.156, 18.5], [-0.094, 1.433, 18.343], [-0.62, 6.045, 18.16], [-1.595, 10.629, 18.257], [-6.713, 9.844, 18.262], [-7.248, 14.5, 18.435], [-0.377, 3.714, 18.185], [-1.1, 8.338, 18.24], [-5.794, 5.249, 18.171], [-8.905, 8.548, 19.781], [1.912, 4.98, 19.311], [-2.797, 2.291, 19.707], [-3.483, 6.85, 19.315], [-4.283, 11.3, 19.645], [-5.48, 8.91, 20.223], [-5.998, 13.536, 20.322], [0.504, 2.718, 20.325], [0.135, 7.362, 20.16], [-4.763, 4.237, 20.195], [-1.925, 9.2, 21.047], [-6.49, 6.422, 20.728], [-7.3, 11.095, 21.218], [3.341, 7.745, 20.788], [-1.103, 4.994, 20.858], [-4.26, 7.888, 22.122], [-5.023, 12.503, 22.324], [-9.784, 9.397, 22.206], [1.009, 6.34, 22.254], [-3.54, 3.3, 22.215], [-4.793, 10.151, 22.304], [-9.183, 7.106, 22.291], [1.457, 4.041, 22.17], [0.653, 8.635, 22.326], [-3.73, 5.592, 21.975], [-6.861, 8.377, 23.528], [-7.884, 13.635, 23.414], [-0.86, 2.53, 23.31], [-1.583, 6.992, 23.583], [-2.29, 11.839, 23.102], [-6.055, 11.194, 24.103], [-10.263, 8.097, 24.199], [0.437, 5.007, 24.218], [-0.682, 9.753, 24.036], [-4.836, 6.458, 23.968]]}, "structure_relaxed_in_r2scan": {"lattice_angstrom": [[3.846, 7.693, 0.0], [-11.539, 7.693, 0.0], [-3.834, 4.817, 40.589]], "species": ["La", "La", "La", "La", "La", "Ni", "Ni", "Si", "Ni", "Ni", "Si", "Si", "Si", "Ni", "Ni", "Si", "Ni", "Ni", "Si", "La", "Ni", "Ni", "Si", "La", "Si", "Ni", "Si", "La", "Si", "La", "La", "Ni", "Si", "Ni", "Si", "Si", "Si", "Si", "Si", "Si", "Si", "Si", "Si", "Si", "Si", "Si", "Si", "Si", "Si", "Si", "Si", "Si", "Si", "Si", "Si", "Si", "Si", "Si", "Si", "Si", "Si", "Si", "Si", "Si", "Si", "Si", "Si", "Si", "Si", "Si", "Si", "Si", "Si", "Si", "Si", "Si", "Si", "Si", "Si", "Si", "Si", "Si", "Si", "Si", "Si", "Si", "Si", "Si", "Si", "Si", "Si", "Si", "Si", "Si", "Si", "Si", "Si", "Si", "Si", "Si", "Si", "Si", "Si", "Si", "Si", "Si", "Si", "Si", "Si", "Si", "Si", "Si", "Si", "Si", "Si", "Si", "Si", "Si", "Si", "Si", "Si", "Si", "Si", "Si", "Si", "Si", "Si", "Si", "Si", "Si", "Si", "Si", "Si", "Si", "Si", "Si", "Si", "Si", "Si", "Si", "Si", "Si", "Si", "Si", "Si", "Si", "Si", "Si", "Si", "Si", "Si", "Si", "Si", "Si", "Si", "Si", "Si", "Si", "Si", "Si", "Ni", "La", "Ni", "La", "La", "Ni", "La", "La", "Ni", "Si", "Si", "Si", "Ni", "Ni", "Si", "Si", "Si", "La", "Si", "Si", "Ni", "Ni", "Ni", "Si", "Ni", "Ni", "Ni", "Ni", "Ni", "Ni", "La", "La", "La", "La", "La", "Ni", "Ni", "Ni", "Ni", "Ni", "La", "La", "La", "La", "La", "Ni", "Ni", "Ni", "Ni", "Ni", "Ni", "Ni", "Ni", "Ni", "Ni", "La", "La", "La", "La", "La", "Ni", "Ni", "Ni", "Ni", "Ni", "La", "La", "La", "La", "La", "Ni", "Ni", "Ni", "Ni", "Ni", "Ni", "Ni", "Ni", "Ni", "Ni", "La", "La", "La", "La", "La", "Ni", "Ni", "Ni", "Ni", "Ni"], "cartesian_positions_angstrom": [[-5.244, 5.717, -15.485], [0.376, 4.441, -15.244], [-0.694, 8.635, -15.221], [-7.084, 14.957, -14.819], [-6.742, 10.831, -14.845], [-3.935, 12.073, -14.391], [-8.671, 8.816, -14.261], [-3.449, 9.885, -14.22], [1.684, 7.659, -14.252], [-3.484, 7.563, -14.27], [-7.791, 6.701, -14.056], [-1.339, 2.118, -14.064], [-2.005, 5.829, -14.057], [-2.866, 3.777, -13.771], [-1.589, 11.111, -13.719], [-10.345, 10.058, -13.154], [-5.735, 13.2, -13.18], [-0.072, 6.452, -12.77], [-4.091, 5.444, -12.636], [2.336, 5.255, -12.291], [-8.021, 9.977, -12.29], [-0.529, 0.867, -12.301], [-4.058, 2.873, -12.087], [-5.669, 8.405, -12.332], [1.15, 8.306, -12.093], [-8.359, 7.456, -11.99], [-6.556, 11.568, -11.782], [-2.061, 8.108, -11.927], [-6.728, 14.68, -11.705], [-3.383, 11.913, -11.583], [-1.241, 3.812, -11.315], [-9.99, 9.235, -11.09], [0.133, 6.685, -10.322], [0.006, 9.209, -10.336], [-3.872, 6.358, -10.199], [-7.882, 9.077, -10.157], [-7.389, 13.13, -10.05], [-0.288, 1.197, -10.02], [-3.917, 9.01, -9.921], [-7.735, 6.681, -9.972], [-1.825, 5.952, -8.932], [1.994, 5.835, -8.973], [-1.771, 9.546, -8.943], [-5.772, 5.872, -8.872], [-2.193, 1.923, -8.865], [-5.909, 9.542, -8.832], [-9.782, 9.557, -8.803], [-5.628, 13.491, -8.645], [-1.892, 3.9, -7.583], [-5.774, 3.833, -7.606], [1.877, 3.883, -7.582], [-1.902, 7.752, -7.426], [1.941, 7.715, -7.496], [-5.798, 7.698, -7.39], [-5.723, 11.486, -7.46], [-9.669, 7.726, -7.356], [-7.72, 11.545, -6.17], [-7.741, 15.387, -6.067], [-3.84, 7.697, -6.094], [-3.799, 11.517, -6.133], [-7.719, 7.688, -6.068], [-0.001, 3.863, -6.153], [0.026, 7.676, -6.104], [-3.842, 3.872, -6.196], [-7.693, 13.462, -4.76], [0.0, 1.923, -4.76], [-3.846, 9.616, -4.76], [-7.693, 5.77, -4.76], [-7.693, 9.616, -4.76], [0.0, 5.77, -4.76], [0.0, 9.616, -4.76], [-3.846, 5.77, -4.76], [-5.77, 9.616, -3.4], [-5.77, 13.462, -3.4], [-1.923, 5.77, -3.4], [-1.923, 9.616, -3.4], [-5.77, 5.77, -3.4], [-9.616, 9.616, -3.4], [1.923, 5.77, -3.4], [-1.923, 1.923, -3.4], [-5.77, 11.539, -2.04], [-9.616, 7.693, -2.04], [-1.923, 7.693, -2.04], [-1.923, 11.539, -2.04], [-5.77, 7.693, -2.04], [-9.616, 11.539, -2.04], [1.923, 7.693, -2.04], [-1.923, 3.846, -2.04], [-3.846, 7.693, -0.68], [-3.846, 11.539, -0.68], [0.0, 3.846, -0.68], [0.0, 7.693, -0.68], [-3.846, 3.846, -0.68], [-7.693, 7.693, -0.68], [-7.693, 11.539, -0.68], [3.846, 7.693, -0.68], [-3.846, 9.616, 0.68], [-7.693, 5.77, 0.68], [0.0, 5.77, 0.68], [0.0, 9.616, 0.68], [-3.846, 5.77, 0.68], [-7.693, 9.616, 0.68], [-7.693, 13.462, 0.68], [0.0, 1.923, 0.68], [-1.923, 5.77, 2.04], [-1.923, 9.616, 2.04], [-9.616, 9.616, 2.04], [1.923, 5.77, 2.04], [-1.923, 1.923, 2.04], [-5.77, 5.77, 2.04], [-5.77, 9.616, 2.04], [-5.77, 13.462, 2.04], [-1.923, 7.693, 3.4], [-1.923, 11.539, 3.4], [-9.616, 11.539, 3.4], [1.923, 7.693, 3.4], [-1.923, 3.846, 3.4], [-5.77, 7.693, 3.4], [-5.77, 11.539, 3.4], [-9.616, 7.693, 3.4], [0.0, 3.846, 4.76], [0.0, 7.693, 4.76], [-7.693, 7.693, 4.76], [-7.693, 11.539, 4.76], [3.846, 7.693, 4.76], [-3.846, 3.846, 4.76], [-3.846, 7.693, 4.76], [-3.846, 11.539, 4.76], [0.051, 5.764, 6.129], [-0.038, 9.623, 6.164], [-7.581, 9.606, 6.101], [-7.728, 13.463, 6.106], [-0.057, 1.925, 6.111], [-3.85, 5.773, 6.108], [-3.822, 9.616, 6.132], [-7.75, 5.783, 6.135], [-9.575, 9.598, 7.277], [-5.864, 13.407, 7.486], [-1.891, 5.708, 7.42], [-5.794, 5.931, 7.444], [-1.981, 1.919, 7.554], [-1.96, 9.67, 7.581], [-5.674, 9.606, 7.556], [1.957, 5.788, 7.562], [-9.637, 7.741, 8.662], [-1.836, 7.563, 8.811], [-5.839, 11.503, 8.926], [-5.83, 4.11, 8.847], [-9.516, 11.407, 8.73], [-1.965, 3.876, 8.919], [1.881, 7.726, 8.988], [-5.612, 7.714, 9.036], [0.095, 3.182, 9.967], [0.212, 0.733, 10.151], [-7.822, 7.524, 10.081], [-3.635, 6.883, 10.207], [-4.001, 12.166, 10.231], [-7.747, 10.928, 10.234], [-3.894, 4.449, 10.311], [-0.109, 7.307, 10.389], [-8.864, 9.095, 11.379], [-2.096, 9.785, 10.973], [-6.356, 9.09, 10.834], [2.383, 5.677, 11.334], [-2.236, 1.768, 11.743], [-8.705, 6.076, 11.566], [-1.339, 4.99, 12.314], [-5.836, 6.401, 12.316], [-10.954, 8.149, 12.35], [0.849, 2.723, 12.258], [-4.623, 9.332, 12.567], [-8.604, 7.716, 13.24], [-4.206, 3.91, 12.488], [-0.683, 7.704, 12.62], [-3.968, 11.717, 12.622], [-3.011, 7.495, 12.666], [-6.654, 13.723, 13.035], [-7.117, 10.75, 13.119], [-0.807, 9.676, 13.826], [2.949, 7.505, 13.951], [1.078, 6.319, 14.041], [-3.756, 5.849, 14.242], [-4.709, 13.252, 14.129], [1.348, 4.189, 14.13], [-9.429, 9.716, 14.027], [-10.289, 7.54, 14.78], [-4.444, 8.121, 14.49], [-4.852, 10.647, 14.591], [1.035, 8.651, 14.448], [-3.09, 3.47, 14.535], [-6.135, 4.14, 15.3], [-1.55, 6.986, 15.395], [-0.613, 2.381, 15.474], [-6.93, 8.186, 15.732], [-7.726, 12.822, 15.74], [-6.033, 10.877, 16.68], [-10.644, 7.873, 17.013], [0.49, 4.903, 16.276], [-0.525, 9.587, 16.22], [-4.841, 6.531, 16.444], [-3.842, 9.168, 17.131], [-8.651, 5.706, 17.168], [-9.317, 10.296, 17.131], [1.51, 7.443, 16.947], [-3.131, 4.36, 17.021], [-5.972, 7.5, 18.446], [-6.934, 12.039, 18.625], [-0.253, 1.338, 18.721], [-0.7, 5.907, 18.206], [-1.582, 10.573, 18.203], [-6.662, 9.698, 18.676], [-7.547, 14.315, 18.8], [-0.212, 3.634, 18.284], [-1.122, 8.231, 18.23], [-5.914, 5.17, 18.229], [-9.004, 8.105, 19.749], [1.862, 5.204, 19.638], [-2.86, 2.017, 19.466], [-3.484, 6.618, 19.565], [-4.346, 11.345, 19.826], [-5.247, 8.792, 20.475], [-6.268, 13.372, 20.612], [0.84, 2.696, 20.432], [-0.202, 7.143, 20.287], [-4.789, 4.137, 20.226], [-1.928, 9.255, 21.032], [-6.495, 6.364, 21.076], [-7.376, 10.773, 21.305], [3.33, 7.96, 21.273], [-1.181, 4.57, 20.998], [-4.175, 7.788, 22.462], [-5.055, 12.402, 22.473], [-9.668, 9.326, 22.388], [0.834, 6.221, 22.405], [-3.373, 3.2, 22.12], [-4.699, 10.078, 22.534], [-9.195, 7.023, 22.483], [1.373, 3.955, 22.466], [0.734, 8.525, 22.152], [-3.989, 5.432, 22.23], [-6.63, 8.392, 23.941], [-7.823, 13.415, 23.641], [-0.824, 2.53, 23.761], [-1.596, 6.876, 23.592], [-2.128, 11.606, 23.437], [-5.968, 11.154, 24.296], [-10.236, 8.065, 24.412], [0.365, 4.971, 24.481], [-0.336, 9.594, 23.984], [-4.834, 6.354, 24.34]]}}, {"contact_face": "(010)", "contact_strains_percent": [3.4, -2.9], "area_angstrom2": 118.4, "formula": "La38Ni62Si151", "electron_barrier_eV": 0.34, "hole_barrier_eV": 0.77, "interface_energy_J_per_m2": -0.87, "rough_electron_barriers_at_the_semiconductors_upper_and_lower_faces_from_the_field_in_its_middle_eV": [0.49, 0.2], "depth_of_the_deepest_atom_whose_bonding_differs_from_the_bulks_angstrom": 4.0, "k_mesh": [4, 2, 1], "largest_force_eV_per_angstrom": 0.068, "relaxation_settled": true, "thickest_mixed_layer_angstrom": 3.6, "contact_atoms": 100, "contact_atoms_over_3.6_angstrom_from_the_semiconductors": 49, "structure_from_the_learned_potential": {"lattice_angstrom": [[7.693, 0.0, 0.0], [0.0, 15.386, 0.0], [1.198, -3.166, 40.432]], "species": ["La", "La", "La", "La", "La", "La", "La", "La", "La", "La", "Si", "Ni", "Ni", "Si", "Ni", "Si", "Si", "Ni", "Si", "Si", "La", "Si", "Ni", "Ni", "Ni", "Ni", "Si", "Ni", "Ni", "Ni", "Si", "Ni", "Si", "Si", "Si", "Si", "Si", "Si", "La", "Ni", "La", "Si", "Si", "Si", "Si", "Si", "Si", "Si", "Si", "Si", "Si", "Si", "Si", "Si", "Si", "Si", "Si", "Si", "Si", "Si", "Si", "Si", "Si", "Si", "Si", "Si", "Si", "Si", "Si", "Si", "Si", "Si", "Si", "Si", "Si", "Si", "Si", "Si", "Si", "Si", "Si", "Si", "Si", "Si", "Si", "Si", "Si", "Si", "Si", "Si", "Si", "Si", "Si", "Si", "Si", "Si", "Si", "Si", "Si", "Si", "Si", "Si", "Si", "Si", "Si", "Si", "Si", "Si", "Si", "Si", "Si", "Si", "Si", "Si", "Si", "Si", "Si", "Si", "Si", "Si", "Si", "Si", "Si", "Si", "Si", "Si", "Si", "Si", "Si", "Si", "Si", "Si", "Si", "Si", "Si", "Si", "Si", "Si", "Si", "Si", "Si", "Si", "Si", "Si", "Si", "Si", "Si", "Si", "Si", "Si", "Si", "Si", "Si", "Si", "Si", "Si", "Si", "Si", "Si", "Si", "Si", "Ni", "Si", "Si", "La", "Si", "Si", "Si", "Si", "Si", "Si", "Ni", "Ni", "Ni", "Ni", "Ni", "Ni", "Ni", "Si", "Si", "Ni", "La", "Ni", "Si", "Ni", "Si", "Si", "Ni", "Ni", "Si", "Si", "La", "Si", "La", "La", "La", "La", "La", "La", "La", "La", "La", "La", "Ni", "Ni", "Ni", "Ni", "Ni", "Ni", "Ni", "Ni", "Ni", "Ni", "Ni", "Ni", "Ni", "Ni", "Ni", "Ni", "Ni", "Ni", "La", "La", "La", "La", "La", "La", "La", "La", "La", "La", "La", "La", "Ni", "Ni", "Ni", "Ni", "Ni", "Ni", "Ni", "Ni", "Ni", "Ni", "Ni", "Ni", "Ni", "Ni", "Ni", "Ni", "Ni", "Ni"], "cartesian_positions_angstrom": [[1.066, 3.331, -15.697], [6.365, 10.551, -15.617], [0.815, 13.642, -15.53], [0.921, 7.41, -15.352], [6.253, 0.834, -15.251], [5.638, 4.925, -14.705], [2.275, 10.422, -14.225], [4.167, 13.175, -14.012], [3.117, 1.361, -13.674], [4.685, 8.25, -13.144], [0.358, 2.567, -12.816], [7.694, 0.401, -12.732], [7.599, 9.264, -12.686], [7.268, 6.701, -12.635], [0.876, 11.834, -12.667], [6.322, 11.176, -12.64], [1.463, 14.102, -12.62], [6.829, 13.474, -12.488], [1.759, 7.965, -12.416], [5.426, 15.265, -12.267], [2.293, 4.973, -12.184], [4.946, 3.686, -11.998], [7.218, 4.389, -11.818], [4.271, 11.024, -11.682], [5.402, 5.838, -11.374], [6.073, 1.865, -11.359], [2.568, 12.341, -11.256], [3.247, 14.614, -11.189], [2.017, 9.958, -11.19], [1.818, 1.54, -11.186], [5.081, 13.102, -11.055], [6.044, 9.7, -10.82], [3.93, 1.362, -10.545], [0.209, 8.6, -10.447], [3.768, 6.859, -10.291], [0.196, 2.796, -10.271], [7.6, 6.164, -10.19], [3.907, 9.229, -10.173], [0.064, 15.044, -9.881], [5.986, 3.926, -9.779], [7.585, 11.672, -9.778], [5.651, 1.847, -8.995], [1.96, 5.876, -8.984], [5.585, 5.968, -8.939], [2.079, 1.978, -8.942], [2.67, 13.473, -8.949], [1.962, 9.576, -8.856], [5.092, 13.417, -8.688], [5.704, 9.537, -8.647], [1.989, 3.912, -7.598], [5.746, 3.871, -7.539], [1.998, 0.016, -7.539], [1.997, 11.564, -7.521], [5.735, 0.015, -7.508], [1.915, 7.687, -7.482], [5.696, 11.518, -7.376], [5.773, 7.648, -7.345], [3.806, 11.52, -6.048], [3.85, 0.024, -6.102], [3.85, 3.856, -6.152], [3.815, 7.687, -6.089], [0.029, 11.564, -6.154], [0.027, -0.023, -6.184], [0.025, 3.856, -6.198], [0.031, 7.682, -6.084], [3.846, 13.462, -4.76], [3.846, 1.923, -4.76], [3.846, 5.77, -4.76], [3.846, 9.616, -4.76], [0.0, 13.462, -4.76], [0.0, 1.923, -4.76], [0.0, 5.77, -4.76], [0.0, 9.616, -4.76], [5.77, 9.616, -3.4], [5.77, 13.462, -3.4], [5.77, 1.923, -3.4], [5.77, 5.77, -3.4], [1.923, 9.616, -3.4], [1.923, 13.462, -3.4], [1.923, 1.923, -3.4], [1.923, 5.77, -3.4], [5.77, 11.539, -2.04], [5.77, 15.386, -2.04], [5.77, 3.846, -2.04], [5.77, 7.693, -2.04], [1.923, 11.539, -2.04], [1.923, 15.386, -2.04], [1.923, 3.846, -2.04], [1.923, 7.693, -2.04], [0.0, 7.693, -0.68], [0.0, 11.539, -0.68], [0.0, 0.0, -0.68], [0.0, 3.846, -0.68], [3.846, 7.693, -0.68], [3.846, 11.539, -0.68], [3.846, 0.0, -0.68], [3.846, 3.846, -0.68], [0.0, 9.616, 0.68], [0.0, 13.462, 0.68], [0.0, 1.923, 0.68], [0.0, 5.77, 0.68], [3.846, 9.616, 0.68], [3.846, 13.462, 0.68], [3.846, 1.923, 0.68], [3.846, 5.77, 0.68], [1.923, 5.77, 2.04], [1.923, 9.616, 2.04], [1.923, 13.462, 2.04], [1.923, 1.923, 2.04], [5.77, 5.77, 2.04], [5.77, 9.616, 2.04], [5.77, 13.462, 2.04], [5.77, 1.923, 2.04], [1.923, 7.693, 3.4], [1.923, 11.539, 3.4], [1.923, 15.386, 3.4], [1.923, 3.846, 3.4], [5.77, 7.693, 3.4], [5.77, 11.539, 3.4], [5.77, 15.386, 3.4], [5.77, 3.846, 3.4], [3.846, 3.846, 4.76], [3.846, 7.693, 4.76], [3.846, 11.539, 4.76], [3.846, 0.0, 4.76], [0.0, 3.846, 4.76], [0.0, 7.693, 4.76], [0.0, 11.539, 4.76], [0.0, 0.0, 4.76], [3.829, 5.765, 6.138], [3.849, 9.619, 6.151], [3.885, 13.469, 6.104], [3.803, 1.916, 6.116], [7.69, 5.767, 6.138], [7.716, 9.627, 6.164], [7.71, 13.467, 6.072], [-0.028, 1.909, 6.117], [1.931, 13.501, 7.404], [5.726, 1.868, 7.448], [5.827, 13.523, 7.439], [5.758, 5.752, 7.49], [1.879, 1.912, 7.495], [5.776, 9.644, 7.515], [1.911, 5.741, 7.538], [1.95, 9.615, 7.584], [5.693, 3.764, 8.781], [5.825, 11.634, 8.809], [5.757, 7.695, 8.844], [2.041, 11.662, 8.842], [1.924, 15.354, 8.826], [5.746, -0.008, 8.877], [1.824, 3.795, 8.91], [1.935, 7.645, 8.96], [3.947, 12.528, 10.037], [3.798, 3.572, 10.174], [0.096, 11.791, 10.186], [3.803, 14.94, 10.195], [0.018, 15.372, 10.218], [3.906, 7.624, 10.281], [7.523, 3.709, 10.244], [7.642, 7.608, 10.276], [5.631, 11.587, 11.179], [7.323, 9.729, 11.262], [4.283, 5.603, 11.395], [2.619, 10.193, 11.579], [6.859, 5.573, 11.488], [4.409, 1.7, 11.608], [0.077, 1.848, 11.717], [7.336, 13.66, 11.807], [5.343, 9.571, 12.393], [4.971, 13.473, 12.446], [6.133, 3.087, 12.477], [3.714, 3.709, 12.492], [3.506, 15.19, 12.476], [6.097, 0.247, 12.555], [4.166, 7.652, 12.561], [0.206, 11.615, 12.568], [0.941, 15.354, 12.644], [2.209, 1.964, 13.037], [1.879, 13.292, 13.098], [5.384, 5.557, 13.292], [7.583, 7.751, 13.547], [4.942, 11.526, 13.566], [7.394, 4.639, 13.739], [4.288, 1.802, 13.968], [2.737, 8.182, 14.279], [6.76, 10.522, 14.329], [3.727, 13.359, 14.385], [4.723, 9.32, 14.548], [5.011, 15.226, 14.601], [5.141, 3.735, 14.54], [2.48, 5.046, 14.724], [4.821, 7.101, 14.812], [7.453, 1.934, 15.008], [7.175, 13.305, 15.088], [1.974, 10.902, 15.28], [2.19, 15.364, 15.544], [6.43, 5.367, 16.785], [6.254, 9.658, 17.1], [3.793, 2.666, 17.145], [3.292, 7.73, 17.279], [3.967, 12.614, 17.194], [6.122, 0.015, 17.488], [1.13, 3.755, 17.647], [0.993, 8.934, 18.009], [1.131, 14.012, 17.834], [1.121, 1.247, 17.853], [1.012, 6.322, 17.897], [1.079, 11.507, 17.758], [2.918, 5.052, 18.727], [2.922, 10.229, 18.771], [3.025, 15.326, 18.69], [6.884, 2.563, 18.598], [6.884, 7.55, 18.976], [6.847, 12.732, 18.539], [4.935, 1.314, 19.542], [4.867, 6.321, 19.458], [4.955, 11.431, 19.426], [4.95, 3.841, 19.391], [4.86, 8.892, 19.517], [4.929, 13.988, 19.522], [7.514, 4.943, 20.11], [7.523, 10.254, 20.175], [7.646, 15.36, 20.262], [2.284, 2.555, 20.11], [2.177, 7.566, 20.353], [2.232, 12.729, 20.112], [6.133, 2.536, 22.123], [6.072, 7.584, 21.891], [6.116, 12.735, 21.946], [3.699, 5.026, 21.987], [3.669, 10.226, 21.897], [3.747, 15.296, 21.806], [1.036, 6.203, 22.676], [0.985, 11.551, 22.625], [0.99, 1.258, 22.68], [1.022, 3.725, 22.616], [1.019, 8.93, 22.638], [0.989, 14.058, 22.634], [2.915, 7.567, 23.373], [2.943, 12.829, 23.37], [3.102, 2.467, 23.108], [6.784, 4.914, 23.539], [6.786, 10.226, 23.405], [6.737, 15.336, 23.397], [4.876, 3.675, 24.417], [4.836, 8.892, 24.043], [4.869, 14.041, 24.197], [4.857, 6.219, 24.261], [4.876, 11.554, 24.147], [4.725, 1.143, 24.357]]}, "structure_relaxed_in_r2scan": {"lattice_angstrom": [[7.693, 0.0, 0.0], [0.0, 15.386, 0.0], [1.238, -3.156, 40.616]], "species": ["La", "La", "La", "La", "La", "La", "La", "La", "La", "La", "Si", "Ni", "Ni", "Si", "Ni", "Si", "Si", "Ni", "Si", "Si", "La", "Si", "Ni", "Ni", "Ni", "Ni", "Si", "Ni", "Ni", "Ni", "Si", "Ni", "Si", "Si", "Si", "Si", "Si", "Si", "La", "Ni", "La", "Si", "Si", "Si", "Si", "Si", "Si", "Si", "Si", "Si", "Si", "Si", "Si", "Si", "Si", "Si", "Si", "Si", "Si", "Si", "Si", "Si", "Si", "Si", "Si", "Si", "Si", "Si", "Si", "Si", "Si", "Si", "Si", "Si", "Si", "Si", "Si", "Si", "Si", "Si", "Si", "Si", "Si", "Si", "Si", "Si", "Si", "Si", "Si", "Si", "Si", "Si", "Si", "Si", "Si", "Si", "Si", "Si", "Si", "Si", "Si", "Si", "Si", "Si", "Si", "Si", "Si", "Si", "Si", "Si", "Si", "Si", "Si", "Si", "Si", "Si", "Si", "Si", "Si", "Si", "Si", "Si", "Si", "Si", "Si", "Si", "Si", "Si", "Si", "Si", "Si", "Si", "Si", "Si", "Si", "Si", "Si", "Si", "Si", "Si", "Si", "Si", "Si", "Si", "Si", "Si", "Si", "Si", "Si", "Si", "Si", "Si", "Si", "Si", "Si", "Si", "Si", "Si", "Si", "Si", "Si", "Ni", "Si", "Si", "La", "Si", "Si", "Si", "Si", "Si", "Si", "Ni", "Ni", "Ni", "Ni", "Ni", "Ni", "Ni", "Si", "Si", "Ni", "La", "Ni", "Si", "Ni", "Si", "Si", "Ni", "Ni", "Si", "Si", "La", "Si", "La", "La", "La", "La", "La", "La", "La", "La", "La", "La", "Ni", "Ni", "Ni", "Ni", "Ni", "Ni", "Ni", "Ni", "Ni", "Ni", "Ni", "Ni", "Ni", "Ni", "Ni", "Ni", "Ni", "Ni", "La", "La", "La", "La", "La", "La", "La", "La", "La", "La", "La", "La", "Ni", "Ni", "Ni", "Ni", "Ni", "Ni", "Ni", "Ni", "Ni", "Ni", "Ni", "Ni", "Ni", "Ni", "Ni", "Ni", "Ni", "Ni"], "cartesian_positions_angstrom": [[1.002, 3.576, -15.564], [6.298, 10.535, -15.69], [0.792, 13.664, -15.62], [0.803, 7.468, -15.404], [6.295, 0.942, -15.246], [5.484, 4.94, -14.651], [2.261, 10.417, -14.224], [4.161, 13.242, -14.128], [3.063, 1.359, -13.729], [4.68, 8.215, -13.034], [0.414, 2.536, -12.766], [7.694, 0.39, -12.852], [7.597, 9.376, -12.661], [7.264, 6.575, -12.724], [0.882, 11.916, -12.669], [6.28, 11.231, -12.702], [1.529, 14.145, -12.728], [6.815, 13.497, -12.498], [1.661, 7.924, -12.453], [5.41, 15.288, -12.358], [2.27, 4.942, -12.026], [4.918, 3.625, -12.002], [7.173, 4.352, -11.874], [4.229, 11.047, -11.726], [5.397, 5.838, -11.35], [6.146, 1.827, -11.385], [2.578, 12.435, -11.312], [3.299, 14.696, -11.277], [1.986, 9.97, -11.205], [1.803, 1.502, -11.14], [5.051, 13.123, -11.137], [6.009, 9.757, -10.806], [3.965, 1.484, -10.62], [0.174, 8.631, -10.449], [3.801, 6.904, -10.234], [0.202, 2.833, -10.217], [7.552, 6.201, -10.231], [3.871, 9.292, -10.15], [0.087, 15.018, -10.031], [5.942, 3.891, -9.804], [7.546, 11.673, -9.828], [5.674, 1.835, -9.008], [1.933, 5.895, -8.988], [5.579, 5.919, -8.916], [2.119, 1.994, -8.946], [2.631, 13.454, -8.924], [1.905, 9.58, -8.869], [5.033, 13.408, -8.74], [5.652, 9.541, -8.63], [1.975, 3.922, -7.601], [5.741, 3.838, -7.537], [1.993, 0.023, -7.547], [1.971, 11.554, -7.504], [5.732, -0.004, -7.527], [1.908, 7.702, -7.482], [5.688, 11.536, -7.381], [5.785, 7.638, -7.359], [3.795, 11.523, -6.052], [3.849, 0.02, -6.111], [3.844, 3.859, -6.154], [3.819, 7.684, -6.099], [0.014, 11.565, -6.133], [0.024, -0.027, -6.177], [0.015, 3.853, -6.2], [0.029, 7.684, -6.08], [3.846, 13.462, -4.76], [3.846, 1.923, -4.76], [3.846, 5.77, -4.76], [3.846, 9.616, -4.76], [0.0, 13.462, -4.76], [0.0, 1.923, -4.76], [0.0, 5.77, -4.76], [0.0, 9.616, -4.76], [5.77, 9.616, -3.4], [5.77, 13.462, -3.4], [5.77, 1.923, -3.4], [5.77, 5.77, -3.4], [1.923, 9.616, -3.4], [1.923, 13.462, -3.4], [1.923, 1.923, -3.4], [1.923, 5.77, -3.4], [5.77, 11.539, -2.04], [5.77, 15.386, -2.04], [5.77, 3.846, -2.04], [5.77, 7.693, -2.04], [1.923, 11.539, -2.04], [1.923, 15.386, -2.04], [1.923, 3.846, -2.04], [1.923, 7.693, -2.04], [0.0, 7.693, -0.68], [0.0, 11.539, -0.68], [0.0, 0.0, -0.68], [0.0, 3.846, -0.68], [3.846, 7.693, -0.68], [3.846, 11.539, -0.68], [3.846, 0.0, -0.68], [3.846, 3.846, -0.68], [0.0, 9.616, 0.68], [0.0, 13.462, 0.68], [0.0, 1.923, 0.68], [0.0, 5.77, 0.68], [3.846, 9.616, 0.68], [3.846, 13.462, 0.68], [3.846, 1.923, 0.68], [3.846, 5.77, 0.68], [1.923, 5.77, 2.04], [1.923, 9.616, 2.04], [1.923, 13.462, 2.04], [1.923, 1.923, 2.04], [5.77, 5.77, 2.04], [5.77, 9.616, 2.04], [5.77, 13.462, 2.04], [5.77, 1.923, 2.04], [1.923, 7.693, 3.4], [1.923, 11.539, 3.4], [1.923, 15.386, 3.4], [1.923, 3.846, 3.4], [5.77, 7.693, 3.4], [5.77, 11.539, 3.4], [5.77, 15.386, 3.4], [5.77, 3.846, 3.4], [3.846, 3.846, 4.76], [3.846, 7.693, 4.76], [3.846, 11.539, 4.76], [3.846, 0.0, 4.76], [0.0, 3.846, 4.76], [0.0, 7.693, 4.76], [0.0, 11.539, 4.76], [0.0, 0.0, 4.76], [3.862, 5.772, 6.142], [3.852, 9.617, 6.149], [3.87, 13.468, 6.106], [3.807, 1.916, 6.115], [7.708, 5.767, 6.142], [7.702, 9.63, 6.164], [7.688, 13.465, 6.072], [-0.026, 1.91, 6.111], [1.91, 13.522, 7.403], [5.732, 1.88, 7.449], [5.807, 13.513, 7.45], [5.789, 5.752, 7.513], [1.879, 1.918, 7.487], [5.77, 9.658, 7.532], [1.943, 5.761, 7.533], [1.947, 9.624, 7.572], [5.747, 3.765, 8.814], [5.77, 11.641, 8.843], [5.794, 7.709, 8.858], [2.003, 11.674, 8.826], [1.875, 15.37, 8.832], [5.712, -0.004, 8.872], [1.888, 3.81, 8.883], [1.955, 7.664, 8.97], [3.89, 12.531, 10.093], [3.835, 3.502, 10.182], [0.058, 11.744, 10.196], [3.756, 14.939, 10.175], [-0.034, 15.358, 10.237], [3.945, 7.536, 10.283], [7.626, 3.697, 10.226], [7.666, 7.599, 10.315], [5.611, 11.596, 11.239], [7.28, 9.73, 11.344], [4.381, 5.544, 11.354], [2.604, 10.128, 11.461], [6.945, 5.526, 11.513], [4.431, 1.662, 11.664], [0.04, 1.857, 11.724], [7.295, 13.637, 11.822], [5.294, 9.606, 12.489], [4.903, 13.412, 12.526], [6.066, 2.9, 12.717], [3.741, 3.658, 12.498], [3.49, 15.197, 12.475], [6.067, 0.173, 12.562], [4.248, 7.613, 12.554], [0.238, 11.608, 12.551], [0.932, 15.32, 12.611], [2.203, 1.902, 12.952], [1.912, 13.279, 13.004], [5.403, 5.443, 13.275], [7.616, 7.704, 13.542], [4.974, 11.52, 13.752], [7.366, 4.542, 13.787], [4.111, 1.801, 14.156], [2.775, 8.138, 14.225], [6.831, 10.492, 14.346], [3.64, 13.373, 14.41], [4.789, 9.25, 14.651], [4.987, 15.21, 14.572], [5.116, 3.704, 14.686], [2.494, 5.061, 14.57], [4.865, 7.01, 14.806], [7.475, 1.894, 15.029], [7.214, 13.317, 15.055], [2.005, 10.834, 15.235], [2.189, 15.336, 15.637], [6.463, 5.323, 16.829], [6.371, 9.486, 17.066], [3.682, 2.854, 17.241], [3.34, 7.629, 17.261], [4.211, 12.382, 17.024], [5.982, 0.178, 17.513], [1.079, 3.82, 17.807], [1.041, 8.919, 18.089], [1.127, 14.048, 17.853], [1.099, 1.302, 17.953], [1.006, 6.327, 18.047], [1.131, 11.543, 17.737], [2.903, 5.059, 18.888], [2.954, 10.25, 18.749], [3.035, 15.343, 18.802], [6.855, 2.574, 18.733], [6.847, 7.56, 19.012], [6.851, 12.803, 18.502], [4.942, 1.291, 19.71], [4.87, 6.312, 19.553], [4.996, 11.454, 19.468], [4.907, 3.825, 19.569], [4.852, 8.941, 19.548], [4.994, 13.992, 19.599], [7.458, 4.893, 20.212], [7.547, 10.357, 20.134], [7.612, 15.321, 20.333], [2.297, 2.47, 20.228], [2.205, 7.555, 20.359], [2.346, 12.813, 19.972], [6.159, 2.494, 22.338], [6.104, 7.693, 21.954], [6.163, 12.703, 22.113], [3.684, 5.07, 22.162], [3.603, 10.273, 21.931], [3.667, 15.173, 22.02], [1.012, 6.231, 22.752], [1.009, 11.577, 22.667], [1.005, 1.231, 22.814], [1.028, 3.731, 22.715], [1.009, 8.949, 22.694], [1.001, 14.062, 22.75], [2.911, 7.618, 23.433], [2.919, 12.852, 23.518], [3.06, 2.508, 23.283], [6.775, 4.945, 23.656], [6.789, 10.246, 23.442], [6.784, 15.313, 23.632], [4.847, 3.715, 24.54], [4.833, 8.923, 24.103], [4.837, 14.074, 24.34], [4.876, 6.262, 24.357], [4.883, 11.585, 24.206], [4.73, 1.156, 24.365]]}}, {"contact_face": "(110)", "contact_strains_percent": [3.0, 0.3], "area_angstrom2": 88.8, "formula": "La29Ni41Si108", "electron_barrier_eV": 0.37, "hole_barrier_eV": 0.75, "interface_energy_J_per_m2": -0.97, "rough_electron_barriers_at_the_semiconductors_upper_and_lower_faces_from_the_field_in_its_middle_eV": [0.45, 0.29], "k_mesh": [6, 2, 1], "largest_force_eV_per_angstrom": 0.084, "relaxation_settled": true, "thickest_mixed_layer_angstrom": 3.8, "contact_atoms": 70, "contact_atoms_over_3.6_angstrom_from_the_semiconductors": 27, "structure_from_the_learned_potential": {"lattice_angstrom": [[3.846, 3.846, 0.0], [-11.539, 11.539, 0.0], [-2.503, 2.542, 38.792]], "species": ["La", "Ni", "La", "Ni", "Ni", "La", "Ni", "La", "Si", "Si", "Si", "Si", "Ni", "La", "Ni", "Ni", "Ni", "Si", "La", "Si", "Ni", "Ni", "Ni", "La", "Si", "La", "Si", "Si", "Si", "Si", "Si", "Si", "Si", "Si", "Si", "Si", "Si", "Si", "Si", "Si", "Si", "Si", "Si", "Si", "Si", "Si", "Si", "Si", "Si", "Si", "Si", "Si", "Si", "Si", "Si", "Si", "Si", "Si", "Si", "Si", "Si", "Si", "Si", "Si", "Si", "Si", "Si", "Si", "Si", "Si", "Si", "Si", "Si", "Si", "Si", "Si", "Si", "Si", "Si", "Si", "Si", "Si", "Si", "Si", "Si", "Si", "Si", "Si", "Si", "Si", "Si", "Si", "Si", "Si", "Si", "Si", "Si", "Si", "Si", "Si", "Si", "Si", "Si", "Si", "Si", "Si", "Si", "Si", "Si", "Si", "Si", "Si", "Si", "Si", "Si", "Si", "Si", "Si", "Ni", "Si", "Si", "Si", "La", "La", "La", "Si", "La", "Ni", "Ni", "Si", "Si", "Ni", "La", "Ni", "Si", "Ni", "Si", "Si", "Ni", "Ni", "La", "La", "La", "Ni", "Ni", "La", "Ni", "Ni", "La", "La", "Ni", "Ni", "Ni", "Ni", "La", "La", "Ni", "Ni", "La", "La", "Ni", "Ni", "Ni", "Ni", "La", "La", "Ni", "Ni", "La", "La", "Ni", "Ni", "Ni", "Ni", "La", "La", "Ni", "Ni"], "cartesian_positions_angstrom": [[0.378, 1.039, -15.233], [1.256, 3.823, -15.081], [-5.793, 6.786, -14.931], [-4.829, 9.513, -14.743], [-2.537, 6.066, -14.624], [0.08, 6.951, -14.717], [-8.391, 11.435, -14.327], [-5.597, 12.62, -14.452], [-3.399, 8.146, -13.588], [-6.739, 10.02, -13.221], [-8.602, 13.572, -13.506], [2.233, 4.306, -13.036], [-5.549, 8.165, -12.618], [-0.765, 3.846, -12.776], [-3.734, 6.124, -12.562], [-1.499, 7.765, -12.48], [-7.404, 12.01, -12.112], [-5.878, 6.036, -11.837], [-10.374, 11.401, -11.694], [0.298, 6.664, -11.55], [2.21, 2.58, -11.274], [2.0, 5.283, -11.033], [-1.774, 5.847, -10.972], [-4.469, 11.505, -10.954], [-3.854, 4.917, -10.589], [-3.8, 7.898, -10.222], [-7.675, 10.526, -10.27], [0.017, 2.449, -10.184], [-7.674, 12.935, -10.072], [0.002, 4.823, -9.903], [-5.619, 5.762, -8.992], [-5.869, 9.706, -8.944], [1.907, 1.982, -8.851], [-9.59, 9.738, -8.865], [1.944, 5.658, -8.767], [-1.922, 5.673, -8.767], [-5.772, 7.72, -7.58], [-5.714, 11.588, -7.532], [-1.914, 7.711, -7.515], [-9.658, 11.6, -7.474], [-1.999, 3.769, -7.448], [1.975, 3.807, -7.387], [-7.666, 7.683, -6.142], [-7.675, 11.563, -6.162], [-3.884, 3.839, -6.093], [-3.854, 7.714, -6.164], [-11.516, 11.533, -6.061], [-0.022, 3.833, -6.122], [-7.693, 9.616, -4.76], [-7.693, 13.462, -4.76], [-3.846, 5.77, -4.76], [-3.846, 9.616, -4.76], [0.0, 1.923, -4.76], [0.0, 5.77, -4.76], [-5.77, 5.77, -3.4], [-5.77, 9.616, -3.4], [-1.923, 1.923, -3.4], [-1.923, 5.77, -3.4], [-9.616, 9.616, -3.4], [-9.616, 13.462, -3.4], [-5.77, 7.693, -2.04], [-5.77, 11.539, -2.04], [-1.923, 3.846, -2.04], [-1.923, 7.693, -2.04], [-9.616, 11.539, -2.04], [1.923, 3.846, -2.04], [-3.846, 3.846, -0.68], [-3.846, 7.693, -0.68], [-11.539, 11.539, -0.68], [0.0, 3.846, -0.68], [-7.693, 7.693, -0.68], [-7.693, 11.539, -0.68], [-3.846, 5.77, 0.68], [-3.846, 9.616, 0.68], [0.0, 1.923, 0.68], [0.0, 5.77, 0.68], [-7.693, 9.616, 0.68], [-7.693, 13.462, 0.68], [-1.923, 1.923, 2.04], [-1.923, 5.77, 2.04], [-9.616, 9.616, 2.04], [-9.616, 13.462, 2.04], [-5.77, 5.77, 2.04], [-5.77, 9.616, 2.04], [-1.923, 3.846, 3.4], [-1.923, 7.693, 3.4], [-9.616, 11.539, 3.4], [1.923, 3.846, 3.4], [-5.77, 7.693, 3.4], [-5.77, 11.539, 3.4], [-11.539, 11.539, 4.76], [0.0, 3.846, 4.76], [-7.693, 7.693, 4.76], [-7.693, 11.539, 4.76], [-3.846, 3.846, 4.76], [-3.846, 7.693, 4.76], [-0.031, 1.91, 6.078], [-0.049, 5.762, 6.096], [-7.656, 9.622, 6.118], [-7.664, 13.457, 6.153], [-3.844, 5.787, 6.14], [-3.826, 9.624, 6.162], [1.878, 5.748, 7.395], [-9.67, 13.391, 7.434], [-9.534, 9.598, 7.507], [-5.74, 5.801, 7.538], [-1.926, 5.785, 7.514], [-5.754, 9.701, 7.529], [1.789, 3.806, 8.697], [-2.069, 3.782, 8.784], [-5.778, 7.789, 8.88], [-9.602, 11.521, 8.879], [-1.787, 7.709, 8.908], [-5.779, 11.593, 9.016], [-7.83, 14.711, 9.878], [-3.794, 7.956, 10.119], [-0.171, 3.588, 10.065], [-7.701, 12.264, 10.265], [-4.918, 9.858, 10.687], [-7.647, 7.961, 10.373], [0.121, 7.609, 10.412], [0.729, 1.847, 11.347], [1.822, 4.905, 11.639], [-5.606, 5.975, 11.582], [-1.983, 5.996, 11.72], [-6.834, 9.572, 11.996], [-9.817, 10.637, 12.059], [-3.981, 8.233, 12.355], [-7.441, 11.832, 12.557], [-8.783, 13.669, 12.554], [-0.798, 3.545, 12.586], [-3.209, 3.469, 12.704], [-4.711, 11.043, 13.472], [0.733, 2.376, 13.603], [-5.729, 8.185, 13.828], [0.288, 4.966, 14.009], [-3.31, 7.34, 14.3], [-0.745, 6.919, 14.678], [-8.941, 12.692, 14.564], [-6.541, 12.623, 14.99], [-7.69, 10.104, 15.238], [-1.897, 4.02, 15.278], [3.498, 3.976, 15.2], [-4.625, 8.792, 15.758], [0.979, 3.049, 15.822], [-5.731, 5.853, 15.73], [0.509, 5.345, 16.419], [-5.15, 11.112, 16.453], [-2.755, 6.828, 17.333], [-8.76, 12.708, 17.245], [-3.955, 3.839, 17.033], [-9.68, 9.652, 17.156], [1.911, 3.858, 17.93], [-3.857, 9.579, 17.952], [-0.833, 2.564, 18.06], [-6.634, 8.389, 18.075], [-1.473, 9.132, 18.628], [-7.275, 14.888, 18.584], [-0.079, 5.698, 19.199], [-5.984, 11.588, 19.051], [-2.957, 4.644, 19.202], [-8.749, 10.469, 19.326], [2.782, 4.618, 20.125], [-3.004, 10.423, 20.128], [1.739, 1.735, 20.293], [-4.021, 7.633, 20.357], [-1.612, 3.167, 20.743], [-7.559, 8.914, 20.846], [-0.846, 8.337, 21.334], [-6.796, 14.1, 21.388], [-2.05, 5.577, 21.448], [-7.976, 11.312, 21.585], [-0.223, 1.672, 22.23], [-6.026, 7.528, 22.224], [0.72, 4.41, 22.13], [-5.378, 10.356, 22.061], [-3.566, 6.905, 23.004], [-9.44, 12.625, 23.105]]}, "structure_relaxed_in_r2scan": {"lattice_angstrom": [[3.846, 3.846, 0.0], [-11.539, 11.539, 0.0], [-2.591, 2.464, 38.852]], "species": ["La", "Ni", "La", "Ni", "Ni", "La", "Ni", "La", "Si", "Si", "Si", "Si", "Ni", "La", "Ni", "Ni", "Ni", "Si", "La", "Si", "Ni", "Ni", "Ni", "La", "Si", "La", "Si", "Si", "Si", "Si", "Si", "Si", "Si", "Si", "Si", "Si", "Si", "Si", "Si", "Si", "Si", "Si", "Si", "Si", "Si", "Si", "Si", "Si", "Si", "Si", "Si", "Si", "Si", "Si", "Si", "Si", "Si", "Si", "Si", "Si", "Si", "Si", "Si", "Si", "Si", "Si", "Si", "Si", "Si", "Si", "Si", "Si", "Si", "Si", "Si", "Si", "Si", "Si", "Si", "Si", "Si", "Si", "Si", "Si", "Si", "Si", "Si", "Si", "Si", "Si", "Si", "Si", "Si", "Si", "Si", "Si", "Si", "Si", "Si", "Si", "Si", "Si", "Si", "Si", "Si", "Si", "Si", "Si", "Si", "Si", "Si", "Si", "Si", "Si", "Si", "Si", "Si", "Si", "Ni", "Si", "Si", "Si", "La", "La", "La", "Si", "La", "Ni", "Ni", "Si", "Si", "Ni", "La", "Ni", "Si", "Ni", "Si", "Si", "Ni", "Ni", "La", "La", "La", "Ni", "Ni", "La", "Ni", "Ni", "La", "La", "Ni", "Ni", "Ni", "Ni", "La", "La", "Ni", "Ni", "La", "La", "Ni", "Ni", "Ni", "Ni", "La", "La", "Ni", "Ni", "La", "La", "Ni", "Ni", "Ni", "Ni", "La", "La", "Ni", "Ni"], "cartesian_positions_angstrom": [[0.457, 1.132, -15.154], [1.235, 3.93, -15.18], [-5.733, 6.797, -15.02], [-4.793, 9.528, -14.793], [-2.487, 6.057, -14.619], [0.238, 6.873, -14.674], [-8.337, 11.426, -14.379], [-5.533, 12.658, -14.505], [-3.434, 8.195, -13.54], [-6.65, 10.005, -13.359], [-8.446, 13.455, -13.414], [2.235, 4.165, -13.083], [-5.596, 8.123, -12.709], [-0.786, 3.907, -12.748], [-3.761, 6.11, -12.603], [-1.486, 7.734, -12.604], [-7.414, 11.775, -12.087], [-5.913, 5.987, -11.94], [-10.44, 11.407, -11.634], [0.276, 6.677, -11.562], [2.172, 2.558, -11.222], [1.962, 5.259, -11.074], [-1.804, 5.877, -10.968], [-4.499, 11.456, -11.114], [-3.868, 4.924, -10.622], [-3.793, 7.894, -10.241], [-7.676, 10.471, -10.173], [-0.038, 2.487, -10.204], [-7.708, 12.853, -10.094], [-0.011, 4.858, -9.899], [-5.58, 5.749, -8.961], [-5.804, 9.744, -8.9], [1.871, 1.995, -8.878], [-9.621, 9.689, -8.863], [1.95, 5.647, -8.786], [-1.92, 5.686, -8.76], [-5.775, 7.729, -7.568], [-5.732, 11.59, -7.474], [-1.903, 7.71, -7.489], [-9.68, 11.599, -7.505], [-1.995, 3.763, -7.467], [1.964, 3.803, -7.394], [-7.665, 7.689, -6.13], [-7.706, 11.564, -6.157], [-3.867, 3.835, -6.092], [-3.859, 7.716, -6.155], [-11.522, 11.532, -6.065], [-0.028, 3.831, -6.126], [-7.693, 9.616, -4.76], [-7.693, 13.462, -4.76], [-3.846, 5.77, -4.76], [-3.846, 9.616, -4.76], [0.0, 1.923, -4.76], [0.0, 5.77, -4.76], [-5.77, 5.77, -3.4], [-5.77, 9.616, -3.4], [-1.923, 1.923, -3.4], [-1.923, 5.77, -3.4], [-9.616, 9.616, -3.4], [-9.616, 13.462, -3.4], [-5.77, 7.693, -2.04], [-5.77, 11.539, -2.04], [-1.923, 3.846, -2.04], [-1.923, 7.693, -2.04], [-9.616, 11.539, -2.04], [1.923, 3.846, -2.04], [-3.846, 3.846, -0.68], [-3.846, 7.693, -0.68], [-11.539, 11.539, -0.68], [0.0, 3.846, -0.68], [-7.693, 7.693, -0.68], [-7.693, 11.539, -0.68], [-3.846, 5.77, 0.68], [-3.846, 9.616, 0.68], [0.0, 1.923, 0.68], [0.0, 5.77, 0.68], [-7.693, 9.616, 0.68], [-7.693, 13.462, 0.68], [-1.923, 1.923, 2.04], [-1.923, 5.77, 2.04], [-9.616, 9.616, 2.04], [-9.616, 13.462, 2.04], [-5.77, 5.77, 2.04], [-5.77, 9.616, 2.04], [-1.923, 3.846, 3.4], [-1.923, 7.693, 3.4], [-9.616, 11.539, 3.4], [1.923, 3.846, 3.4], [-5.77, 7.693, 3.4], [-5.77, 11.539, 3.4], [-11.539, 11.539, 4.76], [0.0, 3.846, 4.76], [-7.693, 7.693, 4.76], [-7.693, 11.539, 4.76], [-3.846, 3.846, 4.76], [-3.846, 7.693, 4.76], [-0.028, 1.913, 6.072], [-0.048, 5.762, 6.094], [-7.663, 9.623, 6.121], [-7.671, 13.457, 6.15], [-3.852, 5.786, 6.135], [-3.843, 9.618, 6.154], [1.884, 5.75, 7.391], [-9.677, 13.398, 7.434], [-9.55, 9.586, 7.507], [-5.758, 5.797, 7.524], [-1.932, 5.788, 7.507], [-5.76, 9.701, 7.537], [1.796, 3.813, 8.707], [-2.065, 3.789, 8.768], [-5.803, 7.773, 8.861], [-9.628, 11.521, 8.858], [-1.811, 7.714, 8.905], [-5.76, 11.595, 9.029], [-7.838, 14.692, 9.892], [-3.828, 7.993, 10.113], [-0.185, 3.579, 10.087], [-7.719, 12.268, 10.236], [-4.891, 9.918, 10.811], [-7.623, 7.99, 10.383], [0.121, 7.579, 10.391], [0.743, 1.84, 11.363], [1.803, 4.928, 11.665], [-5.623, 5.976, 11.628], [-2.004, 5.995, 11.686], [-6.841, 9.615, 12.027], [-9.822, 10.672, 12.054], [-3.976, 8.219, 12.365], [-7.433, 11.887, 12.545], [-8.772, 13.728, 12.53], [-0.795, 3.571, 12.574], [-3.188, 3.474, 12.692], [-4.658, 11.038, 13.536], [0.723, 2.38, 13.605], [-5.717, 8.213, 13.844], [0.314, 4.968, 14.024], [-3.25, 7.334, 14.305], [-0.725, 6.957, 14.62], [-8.9, 12.778, 14.555], [-6.532, 12.623, 15.019], [-7.724, 10.164, 15.162], [-1.864, 4.045, 15.27], [3.568, 3.97, 15.164], [-4.597, 8.795, 15.754], [1.08, 3.062, 15.819], [-5.671, 5.848, 15.694], [0.597, 5.327, 16.466], [-5.172, 11.115, 16.5], [-2.661, 6.834, 17.326], [-8.678, 12.7, 17.33], [-3.921, 3.831, 16.995], [-9.657, 9.62, 17.19], [1.961, 3.842, 17.943], [-3.798, 9.57, 17.946], [-0.792, 2.549, 18.078], [-6.686, 8.396, 17.937], [-1.423, 9.162, 18.625], [-7.236, 14.883, 18.63], [-0.014, 5.743, 19.256], [-5.886, 11.494, 19.142], [-2.941, 4.658, 19.187], [-8.718, 10.456, 19.338], [2.744, 4.591, 20.162], [-3.006, 10.43, 20.12], [1.704, 1.722, 20.352], [-4.048, 7.629, 20.278], [-1.615, 3.173, 20.761], [-7.489, 8.881, 20.813], [-0.889, 8.397, 21.357], [-6.767, 14.059, 21.352], [-2.076, 5.56, 21.436], [-7.929, 11.268, 21.603], [-0.27, 1.658, 22.255], [-6.047, 7.456, 22.234], [0.656, 4.439, 22.189], [-5.326, 10.226, 22.225], [-3.654, 6.909, 22.962], [-9.476, 12.58, 23.052]]}}, {"contact_face": "(001)", "contact_strains_percent": [6.8, -3.5], "area_angstrom2": 74.0, "formula": "La30Ni42Si90", "electron_barrier_eV": 0.27, "hole_barrier_eV": 0.85, "interface_energy_J_per_m2": -0.82, "rough_electron_barriers_at_the_semiconductors_upper_and_lower_faces_from_the_field_in_its_middle_eV": [0.17, 0.37], "k_mesh": [6, 2, 1], "largest_force_eV_per_angstrom": 0.045, "relaxation_settled": true, "thickest_mixed_layer_angstrom": 3.7, "contact_atoms": 72, "contact_atoms_over_3.6_angstrom_from_the_semiconductors": 40, "structure_from_the_learned_potential": {"lattice_angstrom": [[3.846, 3.846, 0.0], [-11.539, 7.693, 0.0], [-1.044, -1.673, 42.085]], "species": ["La", "La", "La", "Ni", "Ni", "Ni", "Si", "Ni", "Ni", "Ni", "Si", "Si", "La", "La", "Si", "Ni", "Si", "Si", "Ni", "Ni", "Si", "La", "Si", "Si", "Si", "La", "Si", "Si", "Si", "Si", "Si", "Si", "Si", "Si", "Si", "Si", "Si", "Si", "Si", "Si", "Si", "Si", "Si", "Si", "Si", "Si", "Si", "Si", "Si", "Si", "Si", "Si", "Si", "Si", "Si", "Si", "Si", "Si", "Si", "Si", "Si", "Si", "Si", "Si", "Si", "Si", "Si", "Si", "Si", "Si", "Si", "Si", "Si", "Si", "Si", "Si", "Si", "Si", "Si", "Si", "Si", "Si", "Si", "Si", "Si", "Si", "Si", "Si", "Si", "Si", "Si", "Si", "Si", "Si", "Si", "Si", "Si", "Si", "La", "Si", "Si", "Si", "Ni", "La", "Ni", "Si", "Si", "Ni", "Si", "Si", "Si", "La", "La", "La", "Ni", "Ni", "Ni", "La", "La", "La", "Ni", "Ni", "Ni", "Ni", "Ni", "Ni", "La", "La", "La", "Ni", "Ni", "Ni", "La", "La", "La", "Ni", "Ni", "Ni", "Ni", "Ni", "Ni", "La", "La", "La", "Ni", "Ni", "Ni", "La", "La", "La", "Ni", "Ni", "Ni", "Ni", "Ni", "Ni", "La", "La", "La", "Ni", "Ni", "Ni"], "cartesian_positions_angstrom": [[1.628, 4.596, -15.825], [-3.61, 5.734, -15.207], [-8.37, 7.327, -15.131], [-0.208, 2.601, -14.371], [-5.409, 8.628, -14.318], [-5.096, 3.798, -13.851], [-3.338, 8.348, -13.63], [-2.795, 2.956, -13.796], [-11.001, 8.027, -13.821], [2.286, 2.807, -13.832], [-7.194, 9.607, -13.353], [-1.48, 1.237, -13.009], [-0.878, 4.766, -12.817], [-5.656, 6.667, -12.209], [0.902, 2.065, -12.319], [-8.853, 8.353, -12.412], [-8.829, 6.078, -12.309], [-3.983, 3.769, -11.837], [-2.63, 7.353, -11.687], [-2.247, 2.336, -11.151], [-3.549, 5.688, -10.374], [3.631, 3.605, -10.691], [-3.906, 8.784, -10.421], [-0.119, 2.89, -10.269], [-0.042, 5.271, -9.969], [-7.798, 7.896, -9.976], [-5.651, 5.707, -9.101], [1.689, 2.004, -8.856], [-5.672, 9.584, -8.863], [-1.941, 1.988, -8.831], [-1.928, 5.698, -8.732], [-5.758, 3.88, -7.56], [-5.753, 7.626, -7.537], [-9.64, 7.707, -7.475], [1.95, 3.877, -7.484], [-1.945, 3.821, -7.376], [3.847, 3.83, -6.106], [-3.832, 7.693, -6.158], [-7.677, 7.703, -6.146], [0.02, 3.858, -6.103], [-3.893, 3.844, -6.101], [0.0, 1.923, -4.76], [-7.693, 5.77, -4.76], [-7.693, 9.616, -4.76], [0.0, 5.77, -4.76], [-3.846, 5.77, -4.76], [-5.77, 9.616, -3.4], [-1.923, 5.77, -3.4], [-5.77, 5.77, -3.4], [1.923, 1.923, -3.4], [-1.923, 1.923, -3.4], [-9.616, 7.693, -2.04], [-1.923, 7.693, -2.04], [-5.77, 7.693, -2.04], [1.923, 3.846, -2.04], [-1.923, 3.846, -2.04], [-3.846, 7.693, -0.68], [0.0, 3.846, -0.68], [-3.846, 3.846, -0.68], [-7.693, 7.693, -0.68], [3.846, 3.846, -0.68], [-7.693, 5.77, 0.68], [0.0, 5.77, 0.68], [-3.846, 5.77, 0.68], [-7.693, 9.616, 0.68], [0.0, 1.923, 0.68], [-1.923, 5.77, 2.04], [1.923, 1.923, 2.04], [-1.923, 1.923, 2.04], [-5.77, 5.77, 2.04], [-5.77, 9.616, 2.04], [-1.923, 7.693, 3.4], [1.923, 3.846, 3.4], [-1.923, 3.846, 3.4], [-5.77, 7.693, 3.4], [-9.616, 7.693, 3.4], [0.0, 3.846, 4.76], [-7.693, 7.693, 4.76], [3.846, 3.846, 4.76], [-3.846, 3.846, 4.76], [-3.846, 7.693, 4.76], [0.035, 5.766, 6.089], [-7.704, 9.613, 6.174], [-0.018, 1.919, 6.13], [-3.831, 5.775, 6.138], [-7.724, 5.769, 6.075], [-5.829, 5.826, 7.409], [-1.847, 5.683, 7.45], [-1.941, 1.918, 7.508], [-9.664, 9.587, 7.528], [-5.725, 9.656, 7.525], [-5.723, 3.822, 8.633], [1.851, 3.836, 8.847], [-5.92, 7.732, 8.883], [-9.676, 7.697, 8.976], [-1.839, 3.812, 8.923], [-3.908, 4.385, 9.959], [-7.764, 10.995, 10.199], [-7.477, 5.562, 10.271], [-7.855, 8.59, 10.34], [-4.485, 6.621, 10.429], [0.028, 3.38, 10.403], [1.976, 4.538, 11.026], [-1.646, 5.993, 11.183], [-9.667, 7.614, 11.485], [0.176, 1.474, 11.812], [-4.417, 4.795, 12.399], [-5.224, 6.969, 12.487], [0.399, 4.273, 12.666], [-5.741, 9.296, 12.552], [-7.517, 7.518, 12.587], [-8.541, 10.342, 13.133], [-2.094, 2.922, 13.513], [-3.12, 8.561, 14.01], [-9.036, 6.924, 14.245], [-4.016, 5.586, 14.461], [0.984, 4.123, 14.842], [-1.142, 6.116, 15.184], [0.517, 1.292, 15.226], [-6.286, 7.92, 15.326], [-0.732, 3.706, 16.452], [-6.564, 10.477, 16.36], [-5.502, 5.172, 16.405], [-3.082, 4.431, 16.359], [2.544, 3.147, 16.349], [-8.021, 5.932, 16.392], [-2.346, 1.753, 17.516], [-8.603, 8.443, 17.745], [-3.632, 7.036, 17.595], [-1.562, 4.952, 18.311], [-7.744, 11.427, 18.331], [-6.549, 6.297, 18.32], [-4.459, 4.122, 18.996], [0.63, 2.903, 19.029], [-5.625, 9.399, 19.103], [-0.019, 5.355, 20.222], [-10.17, 8.07, 20.256], [-5.078, 6.702, 20.242], [-2.569, 6.054, 20.228], [-1.251, 0.912, 20.23], [-7.578, 7.407, 20.27], [-1.943, 3.498, 21.4], [-8.23, 10.029, 21.437], [-6.992, 4.824, 21.409], [-4.008, 5.574, 22.139], [1.12, 4.346, 22.176], [-9.099, 6.948, 22.14], [-1.102, 6.383, 22.864], [0.369, 1.346, 22.873], [-6.154, 7.679, 22.921], [-0.519, 3.973, 24.012], [-6.642, 10.356, 24.1], [-5.463, 4.971, 23.969], [-2.981, 4.51, 24.152], [2.416, 3.334, 24.048], [-8.148, 5.728, 23.967], [-2.463, 1.964, 25.227], [-8.53, 8.408, 25.444], [-3.7, 6.9, 25.323], [-1.54, 4.943, 26.148], [-7.671, 11.468, 25.989], [-6.617, 6.082, 25.687]]}, "structure_relaxed_in_r2scan": {"lattice_angstrom": [[3.846, 3.846, 0.0], [-11.539, 7.693, 0.0], [-0.988, -1.61, 42.249]], "species": ["La", "La", "La", "Ni", "Ni", "Ni", "Si", "Ni", "Ni", "Ni", "Si", "Si", "La", "La", "Si", "Ni", "Si", "Si", "Ni", "Ni", "Si", "La", "Si", "Si", "Si", "La", "Si", "Si", "Si", "Si", "Si", "Si", "Si", "Si", "Si", "Si", "Si", "Si", "Si", "Si", "Si", "Si", "Si", "Si", "Si", "Si", "Si", "Si", "Si", "Si", "Si", "Si", "Si", "Si", "Si", "Si", "Si", "Si", "Si", "Si", "Si", "Si", "Si", "Si", "Si", "Si", "Si", "Si", "Si", "Si", "Si", "Si", "Si", "Si", "Si", "Si", "Si", "Si", "Si", "Si", "Si", "Si", "Si", "Si", "Si", "Si", "Si", "Si", "Si", "Si", "Si", "Si", "Si", "Si", "Si", "Si", "Si", "Si", "La", "Si", "Si", "Si", "Ni", "La", "Ni", "Si", "Si", "Ni", "Si", "Si", "Si", "La", "La", "La", "Ni", "Ni", "Ni", "La", "La", "La", "Ni", "Ni", "Ni", "Ni", "Ni", "Ni", "La", "La", "La", "Ni", "Ni", "Ni", "La", "La", "La", "Ni", "Ni", "Ni", "Ni", "Ni", "Ni", "La", "La", "La", "Ni", "Ni", "Ni", "La", "La", "La", "Ni", "Ni", "Ni", "Ni", "Ni", "Ni", "La", "La", "La", "Ni", "Ni", "Ni"], "cartesian_positions_angstrom": [[1.598, 4.564, -15.834], [-3.709, 5.75, -15.186], [-8.392, 7.259, -15.114], [-0.202, 2.561, -14.435], [-5.425, 8.599, -14.353], [-5.123, 3.736, -13.869], [-3.348, 8.336, -13.626], [-2.851, 2.912, -13.848], [-11.038, 8.009, -13.844], [2.269, 2.858, -13.78], [-7.22, 9.577, -13.378], [-1.501, 1.268, -13.002], [-0.948, 4.711, -12.762], [-5.701, 6.663, -12.238], [0.843, 2.042, -12.332], [-8.898, 8.357, -12.426], [-8.9, 6.088, -12.286], [-4.057, 3.744, -11.82], [-2.634, 7.354, -11.679], [-2.296, 2.36, -11.137], [-3.578, 5.661, -10.418], [3.571, 3.564, -10.696], [-3.844, 8.796, -10.403], [-0.144, 2.838, -10.249], [-0.036, 5.208, -9.942], [-7.774, 7.907, -9.949], [-5.64, 5.733, -9.084], [1.668, 1.981, -8.84], [-5.642, 9.585, -8.848], [-1.967, 1.977, -8.813], [-1.954, 5.701, -8.776], [-5.75, 3.876, -7.577], [-5.732, 7.631, -7.512], [-9.628, 7.707, -7.446], [1.952, 3.854, -7.478], [-1.948, 3.832, -7.385], [3.845, 3.824, -6.103], [-3.814, 7.697, -6.155], [-7.662, 7.709, -6.128], [0.018, 3.858, -6.11], [-3.891, 3.843, -6.106], [0.0, 1.923, -4.76], [-7.693, 5.77, -4.76], [-7.693, 9.616, -4.76], [0.0, 5.77, -4.76], [-3.846, 5.77, -4.76], [-5.77, 9.616, -3.4], [-1.923, 5.77, -3.4], [-5.77, 5.77, -3.4], [1.923, 1.923, -3.4], [-1.923, 1.923, -3.4], [-9.616, 7.693, -2.04], [-1.923, 7.693, -2.04], [-5.77, 7.693, -2.04], [1.923, 3.846, -2.04], [-1.923, 3.846, -2.04], [-3.846, 7.693, -0.68], [0.0, 3.846, -0.68], [-3.846, 3.846, -0.68], [-7.693, 7.693, -0.68], [3.846, 3.846, -0.68], [-7.693, 5.77, 0.68], [0.0, 5.77, 0.68], [-3.846, 5.77, 0.68], [-7.693, 9.616, 0.68], [0.0, 1.923, 0.68], [-1.923, 5.77, 2.04], [1.923, 1.923, 2.04], [-1.923, 1.923, 2.04], [-5.77, 5.77, 2.04], [-5.77, 9.616, 2.04], [-1.923, 7.693, 3.4], [1.923, 3.846, 3.4], [-1.923, 3.846, 3.4], [-5.77, 7.693, 3.4], [-9.616, 7.693, 3.4], [0.0, 3.846, 4.76], [-7.693, 7.693, 4.76], [3.846, 3.846, 4.76], [-3.846, 3.846, 4.76], [-3.846, 7.693, 4.76], [0.029, 5.77, 6.085], [-7.707, 9.613, 6.164], [-0.014, 1.92, 6.128], [-3.834, 5.781, 6.14], [-7.724, 5.767, 6.068], [-5.831, 5.821, 7.401], [-1.848, 5.683, 7.45], [-1.946, 1.911, 7.494], [-9.66, 9.577, 7.523], [-5.734, 9.661, 7.505], [-5.724, 3.831, 8.626], [1.812, 3.825, 8.817], [-5.93, 7.742, 8.879], [-9.672, 7.698, 8.967], [-1.851, 3.796, 8.914], [-3.918, 4.428, 9.945], [-7.771, 10.99, 10.149], [-7.436, 5.566, 10.295], [-7.839, 8.595, 10.303], [-4.493, 6.649, 10.432], [0.015, 3.383, 10.398], [1.952, 4.488, 10.991], [-1.636, 5.979, 11.115], [-9.668, 7.621, 11.427], [0.164, 1.462, 11.771], [-4.369, 4.795, 12.395], [-5.168, 7.006, 12.515], [0.375, 4.315, 12.654], [-5.708, 9.353, 12.546], [-7.476, 7.549, 12.554], [-8.538, 10.328, 13.064], [-2.074, 2.904, 13.477], [-3.072, 8.604, 13.975], [-8.972, 6.948, 14.268], [-4.027, 5.639, 14.483], [1.024, 4.005, 14.831], [-1.161, 5.95, 15.0], [0.598, 1.234, 15.037], [-6.28, 7.987, 15.271], [-0.792, 3.673, 16.4], [-6.534, 10.471, 16.369], [-5.503, 5.139, 16.426], [-3.163, 4.358, 16.356], [2.615, 3.092, 16.34], [-7.976, 5.938, 16.428], [-2.324, 1.675, 17.422], [-8.619, 8.459, 17.714], [-3.555, 6.996, 17.54], [-1.565, 4.881, 18.319], [-7.735, 11.418, 18.368], [-6.502, 6.336, 18.332], [-4.419, 4.08, 19.004], [0.565, 2.892, 19.01], [-5.584, 9.414, 19.08], [-0.013, 5.318, 20.238], [-10.153, 8.081, 20.322], [-5.042, 6.733, 20.268], [-2.567, 6.024, 20.229], [-1.272, 0.924, 20.274], [-7.547, 7.429, 20.318], [-1.963, 3.475, 21.487], [-8.195, 10.04, 21.444], [-6.981, 4.865, 21.424], [-4.013, 5.548, 22.169], [1.109, 4.359, 22.254], [-9.071, 6.944, 22.205], [-1.174, 6.374, 22.938], [0.416, 1.345, 22.98], [-6.13, 7.665, 23.022], [-0.563, 4.02, 24.097], [-6.597, 10.335, 24.186], [-5.505, 4.987, 24.025], [-3.052, 4.529, 24.26], [2.461, 3.306, 24.067], [-8.106, 5.735, 24.062], [-2.48, 2.029, 25.386], [-8.476, 8.439, 25.643], [-3.704, 6.897, 25.521], [-1.549, 4.949, 26.259], [-7.695, 11.471, 26.027], [-6.593, 6.041, 25.822]]}}], "notes_on_the_results": {"notes": ["the chemical potentials given are in the middle of the range that the two crystals allow; the search could add or remove atoms at those, as if from a reservoir, and the interface energy includes what that gained; had the two crystals been their only source, with pure elements left over, the same cells would give about −0.9 J/m², or less if those elements reacted in turn", "in all of its cells the two crystals have mixed, so the interface isn't abrupt: the barrier there is that of the mixed layer found, and not of the contact's own crystal and face, and the interface energy includes the heat of that reaction, as far as this thin cell and short search let it go"]}, "run_times": ["structure search with the learned potential PET-MAD, 6 runs (162 to 251 atoms): 814 to 951 s each on 16 vCPUs (AMD EPYC).", "r²SCAN relaxation in our DFT code, 2 runs (250 to 251 atoms): 759 to 875 s each on 60 vCPUs (AMD EPYC).", "r²SCAN single point in our DFT code (250 atoms): 830 s on 60 vCPUs (AMD EPYC).", "r²SCAN single point in our DFT code (251 atoms): 317 s on 60 vCPUs (AMD EPYC).", "r²SCAN relaxation in our DFT code, 2 runs (162 to 178 atoms): 530 to 537 s each on 16 vCPUs (AMD EPYC, Intel Xeon).", "r²SCAN single point in our DFT code, 2 runs (162 to 178 atoms): 240 to 287 s each on 16 vCPUs (AMD EPYC)."]}